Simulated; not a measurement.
{"series": "Ions by the loss of O from SO2Brₙ, in the gas", "what_changes": "the number of Br ligands, n", "about": "These values are gathered from the members' own records, and the series may have further members that aren't given here. A pair of members is compared in the methods that have both. The methods disagree on it if two put it in opposite orders, each by more than any stated margin, and it's otherwise too close to tell if one is within that margin. Signs are counted likewise. A percentage is null where the mean size is within the margin. Agreement between methods doesn't show that they're right.", "quantities": [{"quantity": "the threshold at 0 K of dissociative attachment, with the electron on what is lost, in eV", "methods_and_checks": ["A threshold is the least energy that an electron has to bring for the parts at rest, with no barrier or resonance calculated, and a negative one means that the step gives out energy. Single points in PySCF, in a triple-zeta basis with diffuse functions (quadruple zeta for CCSD(T)), on ωB97X-D3(BJ) structures, with a shared spin–orbit shift and, unless the value is vertical, zero-point energy. A member may never have been made. Each ion has the lowest form that any start reached. Other isomers weren't searched for, and may lie lower. Thresholds of attachment aren't checked against measurements."], "members": [{"member": "e⁻ + SO2 → SO + O⁻", "ωB97M-V": 4.05, "PBE0-D3(BJ)": 3.94, "r²SCAN-D4": 3.93, "B2GP-PLYP-D3(BJ)": 4.0, "CCSD(T)": 4.12}, {"member": "e⁻ + SO2Br → SOBr + O⁻", "ωB97M-V": 2.22, "PBE0-D3(BJ)": 2.34, "r²SCAN-D4": 2.43, "B2GP-PLYP-D3(BJ)": 2.28, "CCSD(T)": 2.3}, {"member": "e⁻ + SO2Br2 → SOBr2 + O⁻", "ωB97M-V": 2.46, "PBE0-D3(BJ)": 2.56, "r²SCAN-D4": 2.54, "B2GP-PLYP-D3(BJ)": 2.48, "CCSD(T)": 2.53}], "agreement": {"margin": 0.05, "all methods": {"on_each_member's_sign": {"agree": 3, "disagree": 0}, "on_each_pair's_order": {"agree": 3, "disagree": 0}}, "PBE0-D3(BJ) against ωB97M-V": {"on_each_member's_sign": {"agree": 3, "disagree": 0}, "on_each_pair's_order": {"agree": 3, "disagree": 0}, "mean_difference": 0.0367, "mean_absolute_difference_as_percent_of_the_mean_size": 3.8, "mean_absolute_difference_in_changes_between_members_as_percent_of_their_mean_size": 12.6}, "r²SCAN-D4 against ωB97M-V": {"on_each_member's_sign": {"agree": 3, "disagree": 0}, "on_each_pair's_order": {"agree": 3, "disagree": 0}, "mean_difference": 0.0567, "mean_absolute_difference_as_percent_of_the_mean_size": 4.7, "mean_absolute_difference_in_changes_between_members_as_percent_of_their_mean_size": 18.0}, "B2GP-PLYP-D3(BJ) against ωB97M-V": {"on_each_member's_sign": {"agree": 3, "disagree": 0}, "on_each_pair's_order": {"agree": 3, "disagree": 0}, "mean_difference": 0.01, "mean_absolute_difference_as_percent_of_the_mean_size": 1.5, "mean_absolute_difference_in_changes_between_members_as_percent_of_their_mean_size": 6.0}, "CCSD(T) against ωB97M-V": {"on_each_member's_sign": {"agree": 3, "disagree": 0}, "on_each_pair's_order": {"agree": 3, "disagree": 0}, "mean_difference": 0.0733, "mean_absolute_difference_as_percent_of_the_mean_size": 2.5, "mean_absolute_difference_in_changes_between_members_as_percent_of_their_mean_size": 0.5}}}, {"quantity": "the threshold at 0 K of dissociative ionisation, in eV", "methods_and_checks": ["A threshold is the least energy that an electron has to bring for the parts at rest, with no barrier or resonance calculated, and a negative one means that the step gives out energy. Single points in PySCF, in a triple-zeta basis with diffuse functions (quadruple zeta for CCSD(T)), on ωB97X-D3(BJ) structures, with a shared spin–orbit shift and, unless the value is vertical, zero-point energy. A member may never have been made. Each ion has the lowest form that any start reached. Other isomers weren't searched for, and may lie lower. The check that follows covers only the members that are marked as within it. On 16 measured thresholds of dissociative ionisation (of halomethanes, three hydrides and three carbonyls), ωB97M-V is off by a mean of 0.25 eV (2.1%), which passes the limit of 3% that was set beforehand, as do its trends."], "members": [{"member": "e⁻ + SO2 → SO⁺ + O + 2 e⁻", "ωB97M-V": 15.82, "PBE0-D3(BJ)": 15.84, "r²SCAN-D4": 15.99, "B2GP-PLYP-D3(BJ)": 15.69, "CCSD(T)": 15.77}, {"member": "e⁻ + SO2Br → SOBr⁺ + O + 2 e⁻", "ωB97M-V": 13.06, "PBE0-D3(BJ)": 13.2, "r²SCAN-D4": 13.35, "B2GP-PLYP-D3(BJ)": 12.99, "CCSD(T)": 13.0}, {"member": "e⁻ + SO2Br2 → SOBr2⁺ + O + 2 e⁻", "ωB97M-V": 14.17, "PBE0-D3(BJ)": 14.05, "r²SCAN-D4": 14.12, "B2GP-PLYP-D3(BJ)": 14.13, "CCSD(T)": 14.22}], "agreement": {"margin": 0.05, "all methods": {"on_each_member's_sign": {"agree": 3, "disagree": 0}, "on_each_pair's_order": {"agree": 3, "disagree": 0}}, "PBE0-D3(BJ) against ωB97M-V": {"on_each_member's_sign": {"agree": 3, "disagree": 0}, "on_each_pair's_order": {"agree": 3, "disagree": 0}, "mean_difference": 0.0133, "mean_absolute_difference_as_percent_of_the_mean_size": 0.7, "mean_absolute_difference_in_changes_between_members_as_percent_of_their_mean_size": 9.4}, "r²SCAN-D4 against ωB97M-V": {"on_each_member's_sign": {"agree": 3, "disagree": 0}, "on_each_pair's_order": {"agree": 3, "disagree": 0}, "mean_difference": 0.137, "mean_absolute_difference_as_percent_of_the_mean_size": 1.2, "mean_absolute_difference_in_changes_between_members_as_percent_of_their_mean_size": 12.3}, "B2GP-PLYP-D3(BJ) against ωB97M-V": {"on_each_member's_sign": {"agree": 3, "disagree": 0}, "on_each_pair's_order": {"agree": 3, "disagree": 0}, "mean_difference": -0.08, "mean_absolute_difference_as_percent_of_the_mean_size": 0.6, "mean_absolute_difference_in_changes_between_members_as_percent_of_their_mean_size": 3.3}, "CCSD(T) against ωB97M-V": {"on_each_member's_sign": {"agree": 3, "disagree": 0}, "on_each_pair's_order": {"agree": 3, "disagree": 0}, "mean_difference": -0.02, "mean_absolute_difference_as_percent_of_the_mean_size": 0.4, "mean_absolute_difference_in_changes_between_members_as_percent_of_their_mean_size": 4.0}}}, {"quantity": "the threshold at 0 K of dissociative attachment, with the electron on what remains, in eV", "methods_and_checks": ["A threshold is the least energy that an electron has to bring for the parts at rest, with no barrier or resonance calculated, and a negative one means that the step gives out energy. Single points in PySCF, in a triple-zeta basis with diffuse functions (quadruple zeta for CCSD(T)), on ωB97X-D3(BJ) structures, with a shared spin–orbit shift and, unless the value is vertical, zero-point energy. A member may never have been made. Each ion has the lowest form that any start reached. Other isomers weren't searched for, and may lie lower. Thresholds of attachment aren't checked against measurements."], "members": [{"member": "e⁻ + SO2 → SO⁻ + O", "ωB97M-V": 4.39, "PBE0-D3(BJ)": 4.25, "r²SCAN-D4": 4.43, "B2GP-PLYP-D3(BJ)": 4.36, "CCSD(T)": 4.43}, {"member": "e⁻ + SO2Br → SOBr⁻ + O", "note": "The singlet of SOBr⁻ lies too close to its triplet to be sure of its spin.", "ωB97M-V": 1.67, "PBE0-D3(BJ)": 1.78, "r²SCAN-D4": 1.96, "B2GP-PLYP-D3(BJ)": 1.58, "CCSD(T)": 1.63}, {"member": "e⁻ + SO2Br2 → SOBr2⁻ + O", "ωB97M-V": 1.26, "PBE0-D3(BJ)": 1.19, "r²SCAN-D4": 1.22, "B2GP-PLYP-D3(BJ)": 1.14, "CCSD(T)": 1.29}], "agreement": {"margin": 0.05, "all methods": {"on_each_member's_sign": {"agree": 3, "disagree": 0}, "on_each_pair's_order": {"agree": 3, "disagree": 0}}, "PBE0-D3(BJ) against ωB97M-V": {"on_each_member's_sign": {"agree": 3, "disagree": 0}, "on_each_pair's_order": {"agree": 3, "disagree": 0}, "mean_difference": -0.0333, "mean_absolute_difference_as_percent_of_the_mean_size": 4.4, "mean_absolute_difference_in_changes_between_members_as_percent_of_their_mean_size": 8.0}, "r²SCAN-D4 against ωB97M-V": {"on_each_member's_sign": {"agree": 3, "disagree": 0}, "on_each_pair's_order": {"agree": 3, "disagree": 0}, "mean_difference": 0.0967, "mean_absolute_difference_as_percent_of_the_mean_size": 5.1, "mean_absolute_difference_in_changes_between_members_as_percent_of_their_mean_size": 10.5}, "B2GP-PLYP-D3(BJ) against ωB97M-V": {"on_each_member's_sign": {"agree": 3, "disagree": 0}, "on_each_pair's_order": {"agree": 3, "disagree": 0}, "mean_difference": -0.08, "mean_absolute_difference_as_percent_of_the_mean_size": 3.3, "mean_absolute_difference_in_changes_between_members_as_percent_of_their_mean_size": 2.9}, "CCSD(T) against ωB97M-V": {"on_each_member's_sign": {"agree": 3, "disagree": 0}, "on_each_pair's_order": {"agree": 3, "disagree": 0}, "mean_difference": 0.01, "mean_absolute_difference_as_percent_of_the_mean_size": 1.5, "mean_absolute_difference_in_changes_between_members_as_percent_of_their_mean_size": 2.6}}}]}